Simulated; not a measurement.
{"formula": "RbUO3F", "space_group": "P2_1/m", "property": "effective masses", "method": {"name": "r²SCAN without spin–orbit coupling or phonons, as the bare bands' conductivity masses, averaged over each edge's carriers at 300 K", "program": "The DFT code and BoltzTraP2 26.3.1"}, "notes": ["A carrier's mass is the harmonic mean over directions.", "The distance to the next band is the least at one k-point, among the states within 0.1 eV of the edge.", "Values are capped at 50 mₑ. A heavier mass is only rough, and the interpolation's noise can make it far too light.", "In reality an actinide's 5f bands are much changed by spin–orbit coupling and by correlation, which are left out, so the figures for any edge that is made of them are only a rough guide.", "Coordinates of k are in the reciprocal axes of the conventional cell.", "The remaining notes are on the crystal's structure and ground state.", "Where empty 5f levels set the gap, that in r²SCAN can be far narrower than a hybrid functional's, and we haven't tested it against measurement.", "With spin–orbit coupling a gap in r²SCAN is usually too narrow, so it needn't be nearer the real one than the gap without."], "caution": "Some of these results are doubtful; see the notes after them.", "values": {"electron_mass_mₑ": 27, "electron_masses_by_direction_mₑ": {"along b": 12, "at 19° from the normal to the ab plane": 43, "at 19° from a": "over 50"}, "electron_density_of_states_mass_mₑ": 33, "effective_density_of_conduction_states_at_300_K_per_cm3": 4.8e+21, "conduction_bottom_at": "near k = (0.48, 0.18, 0.03)", "distance_to_the_next_conduction_band_eV": 0.0, "hole_mass_mₑ": 7.5, "hole_masses_by_direction_mₑ": {"along b": 4.6, "along a": 5.7, "normal to the ab plane": "over 50"}, "hole_density_of_states_mass_mₑ": 8.5, "effective_density_of_valence_states_at_300_K_per_cm3": 6.3e+20, "valence_top_at": "Γ", "distance_to_the_next_valence_band_eV": 0.13}, "structure": {"cell": {"a": 7.26, "b": 4.142, "c": 8.306, "beta": 126.73}, "sites": [["Rb", "2e", 0.2418, 0.25, 0.2552], ["U", "2e", 0.2784, 0.25, 0.7746], ["O", "2e", 0.0854, 0.25, 0.8494], ["O", "2e", 0.4522, 0.25, 0.6799], ["O", "2e", 0.5694, 0.25, 0.106], ["F", "2e", 0.978, 0.25, 0.4121]], "relaxed_in": "r²SCAN", "starting_structure": "a calculated one, made by putting other elements into a structure from the Materials Project or the Crystallography Open Database and relaxing it with the learned potential PET-OMat"}, "ground_state": {"method": "r²SCAN", "program": "dft", "energy_above_hull_meV_per_atom": 0, "magnetic_order": "none"}, "notes_on_the_results": {"notes": ["Electrons, whose edge lies at a point near k = (0.48, 0.18, 0.03): 11.5 mₑ along b, 43.1 at 19° from the normal to the ab plane and 11000 at 19° from a, with a harmonic mean of 27.1. Their density-of-states mass, with all bands and valleys, is 33.1 mₑ. At the edge's own wavevector, the next band lies 0.02 eV higher. Among the states within 0.1 eV of the edge, that vertical distance falls to zero.", "Holes, whose edge lies at Γ: 4.58 mₑ along b, 5.72 along a and 170 normal to the ab plane, with a harmonic mean of 7.52. Their density-of-states mass, with all bands and valleys, is 8.55 mₑ. At the edge's own wavevector, the next band lies 0.29 eV lower. Among the states within 0.1 eV of the edge, that vertical distance falls to about 0.13 eV.", "HSE06 puts the valence top at zone-boundary point k = (0, 0, 0.5), so the holes' masses may differ from these.", "With spin–orbit coupling the valence top is at the zone-boundary point k = (0, 0, 0.5), so the holes' masses may differ from these.", "The remaining notes are on the crystal's structure and ground state.", "The crystal's relaxation moved far from the starting structure."], "on_the_method": {"known_error": "We have no test on bands as narrow as its electrons' and holes', whose masses depend strongly on the functional, and whose real carriers often hop as small polarons."}}, "run_times": {"this_property": ["r²SCAN single point with band energies, 2 runs (12 atoms, 48 k-points): 9 s (bands at 1 k-point) and 20 s (bands at 78 k-points) on 4 vCPUs (AMD EPYC).", "r²SCAN single point with band energies, 4 runs (12 atoms, 48 k-points): from 6 s (bands at 115 k-points) to 13 s (bands at 320 k-points) on 16 vCPUs (AMD EPYC), summing to 39 s.", "BoltzTraP2, band interpolation and Boltzmann transport (12 atoms, 8 bands, 446 irreducible k-points): 9 s on 4 vCPUs (AMD EPYC).", "Together these used 13 vCPU-minutes."]}}